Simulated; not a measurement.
{"formula": "FrGaO2", "space_group": "Ima2", "property": "electric field gradients and quadrupole couplings", "method": {"name": "r²SCAN", "program": "dft", "known_error": "In our tests on 74 crystals, 83 quadrupole couplings of various elements lay typically 10% from the measured ones, and within 25% four times in five, though small ones can be far off."}, "notes": ["The gradients are for atoms at rest. Vzz is the tensor's principal value of largest size. A coupling is the size of eQVzz/h, for the isotope's tabulated quadrupole moment Q (Stone, IAEA, INDC(NDS)-0833, 2021). A site's number counts its element's sites in the structure's order.", "We haven't compared a gradient at Fr with measurement, so the known error doesn't cover it.", "The values leave out spin–orbit coupling.", "The remaining notes are on the crystal's structure and ground state.", "Nearly all the compounds of Fr from which the hull is built are copies of like elements' compounds, so a missing competing phase is likelier than usual.", "The gap in r²SCAN is typically 20 to 30% too narrow, by our tests."], "caution": "Some of these results are doubtful; see the notes after them.", "structure": {"cell": {"a": 5.963, "b": 8.435, "c": 5.906}, "sites": [["Fr", "4b", 0.25, 0.1257, 0], ["Ga", "4b", 0.25, 0.6258, 0.0013], ["O", "4a", 0, 0, 0.5411], ["O", "4b", 0.25, 0.7136, 0.7146]], "relaxed_in": "r²SCAN", "starting_structure": "a guess, made by putting other elements into another crystal's structure, with its cell estimated from like compounds, by learned potentials and a fit to DFT's volumes"}, "values": {"sites": {"Fr": {"Vzz_1e21_V_per_m2": 1.54, "asymmetry": 0.9}, "Ga": {"Vzz_1e21_V_per_m2": -0.3, "asymmetry": 0.1, "Vzz_axis": "at 43° to its shortest bond (to O)", "isotope": "69Ga", "quadrupole_coupling_size_MHz": 1.25, "highest_NQR_line_MHz": 0.626}, "O1": {"Vzz_1e21_V_per_m2": 10.2, "asymmetry": 0.06, "isotope": "17O", "quadrupole_coupling_size_MHz": 6.33, "highest_NQR_line_MHz": 1.9}, "O2": {"Vzz_1e21_V_per_m2": 10.0, "asymmetry": 0.08, "isotope": "17O", "quadrupole_coupling_size_MHz": 6.21, "highest_NQR_line_MHz": 1.86}}}, "ground_state": {"method": "r²SCAN", "program": "dft", "energy_above_hull_meV_per_atom": 0, "magnetic_order": "none"}, "notes_on_the_results": {"notes": ["Among the atoms of Ga, Vzz lies along 2 different directions.", "By Löwdin's projections, Ga's p orbital along the axis of Vzz holds 0.48 electrons, and the two across it 0.48 each on average. These counts move charge from anions to cations, so they compare only between sites with like neighbours, and to about 0.03 electron. In our tests an imbalance of under 0.2 electron followed the gradient poorly.", "Where the asymmetry is near 1, Vzz's sign and axis say little.", "The remaining notes are on the crystal's structure and ground state.", "The crystal's relaxation began in space group Pna2_1 with 16 atoms in the primitive cell, and ended within 0.03 Å of the higher symmetry of space group Ima2."]}, "run_times": {"this_property": ["r²SCAN single point with electric field gradients (8 atoms, 300 k-points): 37 s on 4 vCPUs (Intel Xeon).", "r²SCAN single point (8 atoms, 300 k-points): 51 s on 4 vCPUs (Intel Xeon).", "Together these used 5.9 vCPU-minutes."]}}